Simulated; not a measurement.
{"formula": "Ba2BiAlO6", "space_group": "Fm-3m", "property": "Seebeck coefficient against doping and temperature", "of": {"carriers": "electrons"}, "method": {"name": "Boltzmann equation at a constant relaxation time, on r²SCAN's bands with spin–orbit coupling", "program": "The DFT code and BoltzTraP2 26.3.1", "known_error": "In our tests on 18 doped crystals with gaps under 1 eV in r²SCAN, it missed 76 measured coefficients by 24 μV/K in the median, and nine in ten by under 100."}, "notes": ["BoltzTraP2 interpolated the bands from 68 k-points that symmetry leaves distinct, and misses further points near the edges by about 1 meV.", "The undoped values hang on the gap, and the coefficient above all on the assumption that electrons and holes have the same relaxation time. At 300 K they hold only for a perfect crystal, since a real one's defects can outnumber so few carriers.", "Each mass is that of one parabolic band with as many electrons and the same conductivity or Seebeck coefficient. Those are of the electrons alone, and count the undoped crystal's own among them.", "While one sign of carrier conducts, the coefficient depends on how the relaxation time changes with energy, and not on its length. The second set of values has scattering in proportion to the density of states, which in doped crystals missed measurements by more, nearly always falling short, and sometimes had the wrong sign.", "The highest power factor is sought among the dopings of 10¹⁷ to 10²¹ per cm³ that give the coefficient the carriers' own sign, and leave the Fermi level within 0.5 eV of the gap.", "Doping only moves the Fermi level in the static crystal's bands, which is crude at 10²¹ per cm³. Phonon drag and polarons are left out, and whether the crystal can be so doped or so heated isn't calculated."], "caution": "Some of these results are doubtful; see the notes after them.", "values": {"net_doping_per_cm3": [1e+18, 1e+19, 1e+20, 1e+21], "seebeck_coefficient_microvolt_per_K": {"300 K": [-246, -92, -28, null], "600 K": [-182, -154, -55, null], "900 K": [-126, -134, -81, null]}, "seebeck_coefficient_with_scattering_by_density_of_states_microvolt_per_K": {"300 K": [-192, -52, -7, null], "600 K": [-177, -102, -16, null], "900 K": [-121, -104, -29, null]}, "conductivity_over_relaxation_time_1e18_per_ohm_m_s": {"300 K": [0.18, 1.6, 11, null], "600 K": [0.59, 1.6, 11, null], "900 K": [2.1, 2.6, 10, null]}, "undoped_seebeck_coefficient_microvolt_per_K": {"300 K": -373, "600 K": -174, "900 K": -124}, "undoped_seebeck_coefficient_with_scattering_by_density_of_states_microvolt_per_K": {"300 K": -430, "600 K": -188, "900 K": -123}, "undoped_conductivity_over_relaxation_time_1e18_per_ohm_m_s": {"300 K": 0.011, "600 K": 0.53, "900 K": 2.1}, "undoped_carriers_of_each_sign_per_cm3": {"300 K": 5.5e+16, "600 K": 3.1e+18, "900 K": 1.4e+19}, "fermi_level_above_the_conduction_band_bottom_eV": {"300 K": [0.0, 0.1, 0.4, null], "600 K": [0.0, 0.08, 0.39, null], "900 K": [0.08, 0.11, 0.37, null]}, "conductivity_mass_in_electron_masses": {"300 K": [0.16, 0.18, 0.26, null], "600 K": [0.18, 0.19, 0.26, null], "900 K": [0.21, 0.22, 0.27, null]}, "seebeck_mass_in_electron_masses": {"300 K": [0.14, 0.15, 0.2, null], "600 K": [0.15, 0.16, 0.2, null], "900 K": [0.17, 0.17, 0.2, null]}, "highest_power_factor_over_relaxation_time_1e10_W_per_m_K2_s": {"300 K": 1.4, "600 K": 4.0, "900 K": 7.1}, "doping_at_that_power_factor_per_cm3": {"300 K": 5e+18, "600 K": 2e+19, "900 K": 6e+19}, "seebeck_coefficient_at_that_power_factor_microvolt_per_K": {"300 K": -135, "600 K": -121, "900 K": -100}, "gap_of_these_bands_eV": 0.31}, "structure": {"cell": {"a": 8.128}, "sites": [["Ba", "8c", 0.25, 0.25, 0.25], ["Bi", "4a", 0, 0, 0], ["Al", "4b", 0.5, 0.5, 0.5], ["O", "24e", 0.2597, 0, 0]], "relaxed_in": "r²SCAN", "starting_structure": "a calculated one from the Alexandria database"}, "ground_state": {"method": "r²SCAN", "program": "dft", "energy_above_hull_meV_per_atom": 27, "magnetic_order": "none"}, "notes_on_the_results": {"notes": ["The undoped crystal's own electrons and holes change the coefficient by 10 μV/K or more up to 10¹⁸ per cm³ at 600 K and up to 10¹⁹ at 900 K, and the second set's often at heavier doping and lower temperature too. Those values hang on the gap, and on giving electrons and holes the same relaxation time. r²SCAN usually makes a gap too narrow. HSE06 gives these bands a gap of 1.24 eV.", "The bands have a gap of 0.31 eV, against a gap of 0.27 eV without spin–orbit coupling.", "Within 0.3 eV of their bottom, the conduction bands have minima at Γ (one valley).", "A null Seebeck coefficient at one doping is where the Fermi level would lie over 0.5 eV beyond the gap, which wasn't calculated.", "The remaining notes are on the crystal's structure and ground state.", "In r²SCAN, a gap as narrow as this crystal's is often half the real one, or less."]}, "run_times": {"this_property": ["r²SCAN+SOC single point with band energies, 2 runs (10 atoms, 5×5×5 k-mesh): 9 s (bands at 20 k-points) and 10 s (bands at 64 k-points) on 16 vCPUs.", "r²SCAN+SOC single point with band energies, 2 runs (10 atoms, 5×5×5 k-mesh): 10 s (bands at 2 k-points) and 11 s (bands at 10 k-points) on 4 vCPUs (Intel Xeon).", "BoltzTraP2, band interpolation and Boltzmann transport (10 atoms, 12 bands, 68 irreducible k-points): 8 s on 4 vCPUs (AMD EPYC).", "BoltzTraP2, band interpolation and search for valleys (10 atoms, 12 bands, 68 irreducible k-points): 9 s on 4 vCPUs (AMD EPYC).", "Together these used 7.6 vCPU-minutes."]}}